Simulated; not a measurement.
{"material": "amorphous Ge₃₅Sb₁₅S₅₀", "nominal_atomic_percent": {"Ge": 35.0, "S": 50.0, "Sb": 15.0}, "how_its_cells_were_made": "A learned potential (a NEP) cooled 6 melts of about 100 atoms (starting temperature 1200 K) at 0.7 K/ps, under 0.3 GPa, and another, PET-MAD, annealed them. VASP, in r²SCAN+rVV10 without spin, then relaxed each glass's atoms and volume at 0 K. The melts were cooled under a load, which was chosen to bring six trial glasses near their measured densities. So fast a quench leaves more disorder than a real glass has, and the composition may really crystallise or unmix.", "cell": "Number 4 of 6. One cell's values scatter about the glass's.", "atoms_in_the_cell": {"Ge": 36, "S": 52, "Sb": 16}, "structure": {"method": "A learned potential's quench, last relaxed in r²SCAN+rVV10 by our DFT code.", "cubic_cell_side_angstrom": 14.044, "positions_angstrom": {"Ge": [[2.78, 6.01, 8.16], [4.42, 8.29, 12.64], [7.3, 5.1, 11.6], [9.41, 3.98, 13.82], [13.86, 4.54, 9.02], [14.01, 1.69, 8.67], [2.22, 7.78, 5.07], [10.24, 6.83, 11.4], [7.6, 0.06, 6.68], [0.15, 10.03, 13.27], [2.87, 11.28, 5.19], [2.65, 6.55, 10.66], [11.95, 3.23, 3.37], [2.66, 12.16, 13.69], [0.66, 5.91, 12.1], [11.0, 7.26, 5.41], [13.78, 11.34, 9.84], [7.56, 9.26, 12.02], [5.19, 0.51, 12.82], [10.58, 9.25, 13.84], [12.56, 13.91, 3.4], [0.75, 11.88, 6.41], [4.24, 4.27, 13.74], [11.18, 13.96, 8.68], [13.72, 7.52, 13.73], [0.94, 2.56, 4.22], [2.74, 0.02, 10.37], [0.5, 4.39, 1.22], [7.56, 5.86, 1.71], [0.44, 13.38, 11.07], [5.35, 12.71, 4.64], [5.07, 5.26, 4.98], [3.15, 5.92, 3.56], [1.36, 0.29, 7.08], [3.98, 6.39, 1.24], [6.94, 7.15, 8.09]], "S": [[0.63, 0.65, 3.16], [6.12, 0.69, 5.14], [11.57, 13.91, 1.43], [1.34, 4.03, 13.23], [8.6, 1.87, 7.5], [3.3, 0.14, 8.22], [0.54, 13.28, 13.24], [11.53, 8.15, 3.28], [13.37, 9.56, 11.1], [2.25, 3.77, 2.73], [12.91, 5.31, 10.86], [4.44, 5.84, 11.93], [9.74, 9.99, 11.88], [1.47, 3.15, 9.56], [0.15, 8.44, 5.57], [12.89, 0.84, 10.46], [6.77, 4.39, 13.88], [9.64, 13.59, 10.32], [3.99, 1.65, 11.26], [6.53, 13.38, 8.48], [11.99, 11.73, 8.61], [3.36, 12.9, 3.7], [10.25, 4.54, 2.98], [3.38, 12.04, 11.27], [8.4, 10.45, 8.63], [0.57, 6.13, 7.67], [11.41, 1.43, 4.58], [9.26, 12.79, 5.93], [6.77, 11.68, 3.31], [2.23, 2.11, 5.94], [0.08, 6.49, 1.71], [8.14, 7.14, 12.63], [1.34, 10.83, 8.32], [3.43, 7.92, 7.03], [9.68, 4.5, 11.54], [5.88, 7.46, 1.71], [6.29, 5.03, 8.58], [12.84, 2.95, 1.3], [12.47, 3.16, 7.96], [4.8, 11.4, 6.38], [8.98, 9.28, 1.36], [9.14, 6.74, 8.44], [3.83, 14.03, 0.44], [13.52, 4.17, 4.65], [8.54, 6.92, 4.63], [3.04, 8.71, 10.76], [2.79, 8.0, 0.2], [11.36, 7.1, 13.66], [3.04, 9.47, 3.83], [10.76, 9.36, 6.34], [9.13, 1.8, 13.14], [12.18, 10.62, 0.37]], "Sb": [[10.34, 8.91, 8.74], [8.51, 12.7, 13.7], [9.26, 13.39, 2.33], [5.86, 12.3, 11.53], [6.35, 10.77, 13.91], [12.44, 11.66, 4.93], [6.6, 3.81, 3.41], [8.85, 4.47, 5.03], [13.61, 9.43, 3.38], [7.21, 1.13, 0.42], [10.17, 10.74, 3.01], [4.45, 4.04, 7.31], [6.24, 7.65, 5.51], [7.83, 1.03, 9.74], [8.21, 10.65, 5.12], [6.39, 9.44, 9.54]]}}, "density": {"method": "The volume that VASP's r²SCAN+rVV10 gave after the learned potential's quench.", "known_error": "It was about 4% under the measured density in 32 chalcogenide glasses and films.", "g_per_cm3": 3.74}, "thermal_conductivity": {"method": "Calculated by the harmonic theory of Allen and Feldman, in r²SCAN+rVV10 without spin, by our plane-wave PAW DFT code. That relaxed the cell's atoms again at its volume, to 0.003 eV/Å, and found its force constants by perturbation theory, at 300 eV and Γ. They were interpolated to 4×4×4 wavevectors, with the long-ranged forces of the Born charges. A mode's diffusivity sums its couplings to the others by the heat flux, and we gave that sum's delta function a Gaussian's standard deviation of 0.5 meV, which is four spacings of the lower half of the modes. The modes have Bose–Einstein statistics, and the structure is frozen at every temperature. Anharmonicity, the long free paths of sound waves, any electrons' heat and a film's interfaces are left out.", "known_error": "It usually reads low, and it failed its check on changes. For about 35 chalcogenide glasses and films at room temperature, it gave a median of about 0.75 of the measured value, and 0.6 to 1.15 for eight in ten. Most bulk selenides read about 0.7, as did Ge₂Sb₂Te₅, the best-measured film, while one laboratory's films and two Te-rich glasses mostly read high. It followed the changes among bulk Ge–Ga–Se glasses, but among like tellurides it did worse than assuming none. Other temperatures are unchecked, and many such glasses soften or crystallise below 600 K.", "at_300_k_w_per_m_k": 0.19, "along_x_y_and_z_at_300_k_w_per_m_k": [0.208, 0.171, 0.19], "by_temperature_w_per_m_k": {"100 K": 0.159, "150 K": 0.175, "200 K": 0.183, "250 K": 0.187, "300 K": 0.19, "400 K": 0.192, "500 K": 0.194, "600 K": 0.195}}, "dielectric_response": {"method": "Perturbation theory in r²SCAN+rVV10 by our DFT code, on one shifted k-point, with the ions' part from the harmonic modes at Γ. One soft mode can dominate that part in a cell.", "known_error": "These weren't checked against measurements, and defect levels in a quenched cell's gap can inflate them. In 99 chalcogenide cells the electronic constant was a median 6% above that of a method in VASP, and the static one 9%. In this cell, the program warned that the k-points may be too few for this response.", "electronic_dielectric_constant": 8.7, "static_dielectric_constant": 15.5, "mean_born_charges_e": {"Ge": 2.12, "S": -1.89, "Sb": 1.36}}, "run_times": ["r²SCAN+rVV10 relaxation, perturbation theory with a field and Allen–Feldman sums in our DFT code (104 atoms): 819 s on 16 vCPUs (AMD EPYC)."]}